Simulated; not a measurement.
{"formula": "SrBi2S4", "space_group": "R-3m", "property": "band gap", "method": {"name": "HSE06, without phonons or spin–orbit coupling, but for the values that name the coupling", "program": "dft", "known_error": "In our tests on 56 compounds of Tl, Pb or Bi, HSE06 without spin–orbit coupling missed the measured gap by 0.5 eV on average, and was usually too wide."}, "notes": ["The change that spin–orbit coupling makes to the gap is from HSE06 made self-consistent with it.", "In our tests on 16 gaps under 4 eV, HSE06 with the coupling was 0.2 eV narrower than measured on average, and it can be 1 eV narrower in an ionic crystal."], "caution": "The crystal's structure or ground state is in some doubt; see the notes after the results.", "values": {"band_gap_eV": 1.76, "gap_type": "direct", "valence_top_at": "Γ", "conduction_bottom_at": "Γ", "least_direct_gap_eV": 1.76, "band_gap_with_spin_orbit_eV": 1.1, "least_direct_gap_with_spin_orbit_eV": 1.1}, "structure": {"cell": {"a": 4.091, "c": 38.426}, "sites": [["Sr", "3a", 0, 0, 0], ["Bi", "6c", 0, 0, 0.4281], ["S", "6c", 0, 0, 0.1307], ["S", "6c", 0, 0, 0.2873]], "relaxed_in": "r²SCAN+rVV10", "starting_structure": "a calculated one, made by putting other elements into a structure from the Materials Project or the Crystallography Open Database and relaxing it with the learned potential PET-OMat"}, "ground_state": {"method": "r²SCAN+rVV10", "program": "dft", "energy_above_hull_meV_per_atom": 63, "band_gap_eV": 1.39, "band_gap_with_spin_orbit_eV": 0.77, "magnetic_order": "none"}, "notes_on_the_results": {"notes": ["The remaining notes are on the crystal's structure and ground state.", "Another structure of this formula, one built by analogy with a form of PbBi₂S₄, in space group Pnma, lies 62 meV per atom below the crystal."]}, "run_times": {"this_property": ["HSE06 single point with band energies (7 atoms, 100 k-points, bands at 2 k-points): 22 s on 16 vCPUs (Intel Xeon).", "HSE06 single point (7 atoms, 25 k-points): 7 s on 16 vCPUs (Intel Xeon).", "HSE06+SOC single point (7 atoms, 25 k-points): 17 s on 16 vCPUs (AMD EPYC).", "Together these used 12 vCPU-minutes."]}}